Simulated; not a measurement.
{"formula": "ReSi", "space_group": "P2_13", "property": "relaxed structure and ground state", "method": {"name": "r²SCAN+D4", "program": "dft", "in_general": "The crystal is relaxed with density functional theory in a plane-wave PAW code, using r²SCAN+D4, with spin. That is r²SCAN, a meta-GGA functional, with the D4 correction for dispersion forces. DFT starts from a learned potential's guess (PET-MAD or PET-OMat) where that lies near the starting structure, and from the starting structure too where the guess goes far. A few collinear magnetic orders are tried wherever a moment survives, and the relaxation keeps the starting symmetry unless such an order lowers it. All this is at 0 K, for perfectly ordered crystals, without zero-point energy, spin–orbit coupling or a Hubbard U. D4 adds an attraction between pairs of atoms, whose strength goes by their elements, their numbers of neighbours and their estimated charges, and a term for triples. For many elements the pairs' strength can change abruptly with the number of neighbours, which put steps of up to 40 meV per atom in the energies of their measured crystals as we scaled the cells. Such steps turned up with Be, Na, Mg, K, Ca, Cr, Mn, Fe, Co, Ni, Rb, Sr, Tc, Ru, Pd, In, Sn, Cs, Ba, Eu, Re, Os, Tl and Pb, though seldom with some of them. Smaller ones, of up to about 7 meV per atom, also turned up with some of the other elements, most often Mo and W."}, "notes": ["The dispersion term of r²SCAN+D4 can change abruptly with an atom's number of neighbours. As we scaled measured crystals' cells, this put steps of up to 10 meV per atom in the energies of some with Re. We didn't check this crystal or its elements' references for such a step. One could make its cell and energy wrong."], "structure": {"cell": {"a": 4.757}, "sites": [["Re", "4a", 0.1154, 0.1154, 0.1154], ["Si", "4a", 0.4054, 0.4054, 0.4054]], "relaxed_in": "r²SCAN+D4", "starting_structure": "a measured one from the Crystallography Open Database", "before_relaxation": {"space_group": "P2_13", "cell": {"a": 4.775}, "sites": [["Re", "4a", 0.11, 0.11, 0.11], ["Si", "4a", 0.41, 0.41, 0.41]]}}, "values": {"volume_Å3_per_atom": 13.46, "density_g_per_cm3": 13.22, "formation_energy_eV_per_atom": -0.323, "band_gap_eV": 0.0, "magnetic_order": "none"}, "measured": ["Measured at an unlisted temperature: a = 4.775 Å (McNees and Searcy, Journal of the American Chemical Society 77, 5290, 1955; COD 4124670). The relaxed volume is 1.1% smaller. In the measured cell, the relaxed fractional coordinates put every atom within 0.05 Å of its measured place."], "notes_on_the_results": {"notes": ["Relaxed ReSi: space group P2_13, 8 atoms in the primitive cell, 13.46 Å³ per atom, 13.22 g/cm³", "Neighbours: Re has 7 Si (1 at 2.39, 3 at 2.49 and 3 at 2.67 Å) and 6 Re at 2.92 Å. Si has 7 Re (1 at 2.39, 3 at 2.49 and 3 at 2.67 Å). The shortest Si–Si distance is 2.94 Å.", "Formation energy: −0.323 eV per atom, from hcp Re (space group P6_3/mmc) and Si (space group Fd-3m).", "Magnetism: no moments. No lower state came from starting with parallel or opposed spins.", "Band gap (r²SCAN+D4): none, so it is a metal. The density of states at the Fermi level, averaged over about 0.1 eV, is 0.61 per eV per atom."]}, "run_times": {"this_calculation": ["r²SCAN+D4 single point, 6 runs (8 atoms): from 5 s (432 k-points, light settings) to 8 s (864 k-points) on 4 vCPUs (AMD EPYC), summing to 41 s.", "r²SCAN+D4 single point, 5 runs (spin-polarised, light settings): from 7 s (16 atoms, 6×6×6 k-mesh) to 43 s (16 atoms, 216 k-points) on 16 vCPUs, summing to 2.3 min.", "r²SCAN+D4 relaxation (8 atoms, 432 k-points, 4 steps): 8 s on 4 vCPUs (AMD EPYC).", "r²SCAN+D4 single point with band energies (8 atoms, 432 k-points, bands at 121 k-points): 10 s on 4 vCPUs (AMD EPYC).", "Together these used 41 vCPU-minutes."]}}